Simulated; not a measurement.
{"formula": "Ti4Zn5Al2", "space_group": "P2/m", "property": "orbital make-up of the electronic states", "method": {"name": "r²SCAN, with Löwdin's projections of the states", "program": "our DFT code", "known_error": "In our tests on 61 crystals, our DFT code and VASP agreed within 0.05 eV on a centre and 1 point on a share nine times in ten, but another choice of orbitals often changes a share by 10 to 60% of itself, and typically moves a centre by 0.1 eV, or by 0.3 for an early metal's d and 0.7 for a metal's p."}, "notes": ["Our DFT code projects the states on free atoms' orbitals, made orthogonal by Löwdin's method, and our own script averages over energy, so counts and shares are approximate.", "A shell's centre is the mean energy of the middle 80% of its filled states, over all its element's atoms, and its marks are the means around their 10% and 90% points. Its count includes its share of the bonds, so a formally empty shell has one too.", "In our tests against measurement (in arXiv:1505.05245 and arXiv:2007.11150), r²SCAN put the d states of Zn and Cd 1.6 to 3.2 eV too high.", "Energies are from the Fermi level, and states are counted down to −17 eV. A shell may have gaps between its marks, so its centre is a mean and needn't be a level. Weight in a distant band can pull a mark far out, and the centre too.", "Densities of states are of both spins, and are converged to about 5%, except beside narrow peaks and in dips. Those at the Fermi level are averaged over about 0.1 eV, so beside a steep edge they take in its tail.", "The rest of the states lies in shells that aren't named, such as most elements' outer s, or in no orbital, as between the atoms. Most metals' empty p shells aren't projected on, so their neighbours' counts and shares take in part of that weight.", "The remaining notes are on the crystal's structure and ground state.", "r²SCAN can give a metal moments that are too large, or that the real one lacks, and can choose the wrong order."], "caution": "The crystal's structure or ground state is in some doubt; see the notes after the results.", "values": {"filled_shells": {"Ti 3d": {"electrons_per_atom": 3.1, "centre_eV": -1.43, "lower_mark_eV": -4.3, "upper_mark_eV": -0.3}, "Zn 3d": {"electrons_per_atom": 9.9, "centre_eV": -7.34, "lower_mark_eV": -7.8, "upper_mark_eV": -6.9}, "Al 3p": {"electrons_per_atom": 2.7, "centre_eV": -3.38, "lower_mark_eV": -7.2, "upper_mark_eV": -0.9}}, "states_at_the_fermi_level_per_eV_per_atom": 0.45, "mean_states_per_eV_per_atom_in_ranges_from_the_fermi_level": {"−1.5 to 0 eV": 0.69, "−0.3 to 0 eV": 0.5, "0 to 0.3 eV": 0.5, "0 to 1.5 eV": 0.63}, "shares_at_the_fermi_level_percent": {"Ti 3d": 69, "Al 3p": 6, "Zn 3d": 1, "the rest": 24}, "states_at_the_fermi_level_per_eV_per_atom_of_its_element": {"Ti 3d": 0.85, "Zn 3d": 0.012, "Al 3p": 0.15}}, "structure": {"cell": {"a": 6.746, "b": 2.858, "c": 8.937, "beta": 93.72}, "sites": [["Ti", "2m", 0.1977, 0, 0.5514], ["Ti", "2m", 0.3541, 0, 0.0979], ["Zn", "1b", 0, 0.5, 0], ["Zn", "2n", 0.0746, 0.5, 0.2855], ["Zn", "2n", 0.2932, 0.5, 0.8301], ["Al", "2n", 0.4463, 0.5, 0.3614]], "relaxed_in": "r²SCAN", "starting_structure": "a calculated one from the Alexandria database"}, "ground_state": {"method": "r²SCAN", "program": "our DFT code", "energy_above_hull_meV_per_atom": 107, "magnetic_order": "antiferromagnetic", "kind_of_order_is_decided_in_this_method": false}, "notes_on_the_results": {"notes": ["Within 1.5 eV of the Fermi level the density of states, per eV and atom and averaged over about 0.1 eV, is highest (0.81) at −1.10 eV. Within 1.5 eV of the Fermi level it is lowest (0.42) at −0.10 eV.", "The remaining notes are on the crystal's structure and ground state.", "The magnetic order is undecided, since the lowest states are too close to rank with confidence."]}, "run_times": {"this_property": ["Our DFT code, r²SCAN single point with density of states (22 atoms, 192 k-points, 966-point k-mesh for the density of states, spin-polarised): 3.1 min on 16 vCPUs (Intel Xeon)."]}}